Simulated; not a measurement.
{"formula": "Sc3Al3C2O5", "space_group": "P6_3/mmc", "property": "lattice thermal conductivity", "of": {"temperature_K": 300}, "method": {"name": "harmonic phonons by finite displacements in r²SCAN", "program": "Our DFT code for the forces and phonopy 4.13 for the interpolation, with our own scripts for the force constants and sums", "known_error": "In our tests of r²SCAN, 11 of 136 crystals with a measured structure had an imaginary mode, and in 7 crystals whose lowest mode was at 20i to 73i cm⁻¹, VASP's lay within 9 cm⁻¹ of it."}, "structure": {"cell": {"a": 3.253, "c": 31.527}, "sites": [["Sc", "2a", 0, 0, 0], ["Sc", "4f", "1/3", "2/3", 0.1596], ["Al", "2b", 0, 0, 0.25], ["Al", "4f", "1/3", "2/3", 0.5692], ["C", "4f", "1/3", "2/3", 0.0464], ["O", "2c", "1/3", "2/3", 0.25], ["O", "4e", 0, 0, 0.1912], ["O", "4f", "1/3", "2/3", 0.6277]], "relaxed_in": "r²SCAN", "starting_structure": "a calculated one from the Materials Project"}, "values": {"conductivity_W_per_m_K": null}, "ground_state": {"method": "r²SCAN", "program": "our DFT code", "energy_above_hull_meV_per_atom": 20, "magnetic_order": "none"}, "notes_on_the_results": {"notes": ["No conductivity was calculated, since the Boltzmann equation needs every phonon to be real.", "There are imaginary modes at 2 of the 4 wavevectors that were calculated. The lowest calculated mode is 48i cm⁻¹ at M. It has 74% of its kinetic energy on Sc and 23% on O, and moves the atoms mostly along c. Sc moves furthest. So the crystal would distort at 0 K, unless zero-point motion prevents it. Heat can make such a structure stable, which harmonic phonons can't show. The interpolation between the waves goes down to 67i cm⁻¹, which may be its own error.", "The remaining notes are on the crystal's structure and ground state.", "At its size, the gap in r²SCAN is typically 20 to 40% too narrow, by our tests, and can be under half the real one."]}, "run_times": {"this_property": ["Our DFT code, r²SCAN single point, 52 runs: from 22 s (26 atoms, 384 k-points) to 2.5 min (52 atoms, 192 k-points) on 16 vCPUs, summing to 73 min.", "Our DFT code, r²SCAN DFPT permittivity and Born charges with their ground state (26 atoms, 100 k-points, 392-point k-mesh for the density and further k-points of its own for the field's response): 58 s on 16 vCPUs (AMD EPYC).", "phonopy, phonon spectrum and thermal properties from given force constants (26 atoms): 6 s on 4 vCPUs (AMD EPYC).", "phonopy, phonon density of states from given force constants (26 atoms): 3 s on 4 vCPUs (AMD EPYC).", "Together these used 20 vCPU-hours."]}}